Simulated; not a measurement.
{"formula": "PbGaF5", "space_group": "I4/m", "property": "band gap", "method": {"name": "HSE06, without phonons or spin–orbit coupling, but for the values that name the coupling", "program": "dft", "known_error": "In our tests on ten halides of Tl or Pb, HSE06 without spin–orbit coupling missed the measured gap by 0.3 eV on average, either way."}, "notes": ["HSE06's band edges were sought on its k-mesh, at points where the ground state's bands lie at or near their edges, and where its own levels pointed to a narrower gap. So a place that symmetry doesn't fix is usually taken from those bands, and is only rough.", "The change that spin–orbit coupling makes to the gap is from HSE06 made self-consistent with it.", "HSE06's band edges weren't searched for again with the coupling, so its gap with that may really be narrower.", "In our tests on five halides of Tl or Pb, HSE06's gap with the coupling was 0.4 to 1.0 eV narrower than the measured one.", "Coordinates of k are in the reciprocal axes of the conventional cell."], "caution": "The crystal's structure or ground state is in some doubt; see the notes after the results.", "values": {"band_gap_eV": 6.37, "gap_type": "indirect", "valence_top_at": "near k = (0.44, 0.33, 0.41)", "conduction_bottom_at": "Γ", "least_direct_gap_eV": 6.58, "least_direct_gap_at": "Γ", "band_gap_with_spin_orbit_eV": 5.97, "least_direct_gap_with_spin_orbit_eV": 6.17}, "structure": {"cell": {"a": 14.483, "c": 7.401}, "sites": [["Pb", "8h", 0.0485, 0.2249, 0], ["Pb", "8h", 0.2598, 0.429, 0], ["Ga", "4c", 0, 0.5, 0], ["Ga", "4e", 0, 0, 0.2518], ["Ga", "8h", 0.1839, 0.6658, 0], ["F", "2a", 0, 0, 0], ["F", "2b", 0, 0, 0.5], ["F", "4d", 0, 0.5, 0.25], ["F", "8h", 0.0633, 0.3852, 0], ["F", "8h", 0.12, 0.5471, 0], ["F", "8h", 0.2278, 0.2583, 0], ["F", "16i", 0.0451, 0.8787, 0.2465], ["F", "16i", 0.0974, 0.7078, 0.1729], ["F", "16i", 0.1063, 0.2423, 0.3249]], "relaxed_in": "r²SCAN", "starting_structure": "a calculated one from the Materials Cloud three-dimensional crystals database, as copied in the data set Massive Atomic Diversity"}, "ground_state": {"method": "r²SCAN", "program": "dft", "energy_above_hull_meV_per_atom": 11, "band_gap_eV": 5.4, "band_gap_with_spin_orbit_eV": 5.0, "magnetic_order": "none"}, "notes_on_the_results": {"notes": ["The remaining notes are on the crystal's structure and ground state.", "The crystal lies 11 meV per atom above another structure of this formula, one built by analogy with a form of BaGaF₅, in space group P2_12_12_1.", "The ground state's band edges weren't searched for again with spin–orbit coupling, so its gap with that may be too wide."]}, "run_times": {"this_property": ["HSE06 single point with band energies (56 atoms, 3×3×3 k-mesh, bands at 1 k-point): 85 s on 32 vCPUs (Intel Xeon).", "HSE06+SOC single point with band energies (56 atoms, 3×3×3 k-mesh, bands at 1 k-point): 4.8 min on 32 vCPUs (AMD EPYC).", "Together these used 3.3 vCPU-hours."]}}